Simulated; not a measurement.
{"step": "NH3* + F* → NH2* + HF*", "face": "W(110)", "about": "Part of a network of reactions for the thermal atomic layer deposition of W on itself. The slab was cut from the crystal at rev-vdW-DF2's lattice (a = 3.172 Å), and is 6.7 Å thick, with its lowest 50% of atoms held. In rev-vdW-DF2's tests of this slab with Cl, CO and an adatom, a finer k-mesh than the energies' moved an energy of adsorption by up to 0.04 eV (2.1%), a wider cell (where the site was the same) by 0.010 eV (0.5%), and more held layers by 0.02 eV (0.8%), where the percentages are of those energies' mean size.", "method": "Plane-wave PAW DFT in our DFT code. rev-vdW-DF2 made the structures and vibrations, from starts that learned potentials proposed, and r²SCAN+rVV10, optB88-vdW and RPBE are single points on those structures. optB88-vdW is close kin to rev-vdW-DF2, so their agreement shows little, and RPBE has no dispersion, so it binds large fragments too weakly. A star marks what is adsorbed. Each fragment is alone in its cell on a clean face, where a film that grows is crowded and rough. Energies are electronic, with no zero-point energy unless they say so. The slab is W64, with its lowest 32 atoms held, in a cell of 1.14 nm² by 22.5 Å, with a dipole correction. Its k-mesh is 3×3 for structures and 3×3 for energies, which are extrapolated from a Gaussian smearing of 0.2 eV. Each energy had a search for lower electronic states. rev-vdW-DF2's also tested for a magnet, and the other methods have spin only where it found one. Wavenumbers are with the slab held still, so by the reduced mass the stretch of a bond to one of its atoms is too low, by up to about half where that atom is much the lighter. Reactants and products are each at their lowest found, and apart, from runs that aren't among those timed here. Atoms count as bonded within 1.22 times the sum of their covalent radii plus 0.1 Å, and hollows of different stacking aren't told apart.", "search": "The learned potential PET-MAD began 18 scans and 40 guesses with the bonds half made, and refined the lowest, which it also tried at 24 other places. Another learned potential climbed from 32 copies of the lowest tops. DFT tried 4 of the lowest paths, and a lower one may exist. Moves between sites and conformers are taken to be faster than the step. One calculator jumped between all these structures, which is the likely cause of any warning on its trajectory's energy.", "known_errors": ["Against 15 barriers of small molecules on Ru, Rh, Ir and NiAl, derived from measurements (three are those of functionals that match molecular beams, one of them RPBE), the mean absolute error was 0.41 eV (46% of the mean size) in rev-vdW-DF2, 0.50 (55%) in r²SCAN+rVV10, 0.35 (39%) in optB88-vdW and 0.16 (18%) in RPBE. On average rev-vdW-DF2 put the 7 from the gas 0.56 eV (77%) too low, the 5 splittings on the surface 0.29 eV (31%) too low and the 3 recombinations 0.28 eV (22%) too high. In rev-vdW-DF2, 29 differences between them of over 0.2 eV (0.87 on average) were 58% off, and 86% had the right sign. So rev-vdW-DF2 missed our pass mark (0.2 eV and 25%, with differences under 50% off and 85% right in sign). RPBE met it. Trends between faces are barely tested. No measured case had a halogen, a precursor or a large ligand, or was on Mo or a silicide.", "A random 162 steps were searched again on PET-MAD alone, about three times as hard and from another seed. In rev-vdW-DF2 its top was over 0.1 eV lower (about 14% of a typical barrier) in 24, and that much higher in 11. Only 10 of the lower ones were converged saddles that lead to the products, and those were at most 0.5 eV lower.", "As a test of the program alone, VASP made r²SCAN+rVV10 single points on the same structures for 1099 steps of smaller fragments without spin. Its barriers differed from our DFT code's by a mean 0.004 eV (0.6% of their mean size), and by at most 0.03."], "outcome": "The top is a saddle that was converged on DFT's forces, with a negative curvature along its mode. DFT relaxations from its two sides gave the structures before and after it. Those could stop at 0.05 eV/Å, so either may be a shelf and no true minimum.", "top_above_the_reactants_eV": {"rev-vdW-DF2": 1.03, "r²SCAN+rVV10": 1.07, "optB88-vdW": 1.09, "RPBE": 1.12, "range": "0.09 eV, 8% of their mean size (0.06 eV without RPBE)"}, "reaction_energy_eV": {"rev-vdW-DF2": 0.74, "r²SCAN+rVV10": 0.81, "optB88-vdW": 0.8, "RPBE": 0.73, "range": "0.08 eV, 10% of their mean size (0.07 eV without RPBE)", "signs": "agree"}, "rates": {"about": "By transition-state theory, at kT/h over the highest in free energy of the top and the two sides, with no tunnelling, diffusion or count of equivalent paths. Where two fragments meet, a constant is per site, and is to be multiplied by both coverages. The adsorbate's atoms vibrate harmonically on a rigid slab, with imaginary modes and those under 50 cm⁻¹ raised to that, which understates the entropy of what is loosely bound.", "°C": [200, 300, 400], "forward": {"rev-vdW-DF2_zero_point_change_to_the_top_eV": -0.1, "rev-vdW-DF2_prefactor_over_the_top_at_300_°C_per_s": "6.7e+11", "log10_rate_constant_per_s": {"rev-vdW-DF2": [2.0, 3.7, 4.9], "r²SCAN+rVV10": [1.6, 3.4, 4.6], "optB88-vdW": [1.3, 3.2, 4.4], "RPBE": [1.0, 2.9, 4.2], "range": [1.0, 0.8, 0.7], "range_without_RPBE": [0.7, 0.5, 0.5]}}, "backward": {"rev-vdW-DF2_zero_point_change_to_the_top_eV": -0.01, "rev-vdW-DF2_prefactor_over_the_top_at_300_°C_per_s": "5.8e+11", "log10_rate_constant_per_s": {"rev-vdW-DF2": [8.8, 9.3, 9.6], "r²SCAN+rVV10": [9.1, 9.6, 9.8], "optB88-vdW": [8.8, 9.3, 9.6], "RPBE": [7.7, 8.3, 8.8], "range": [1.4, 1.3, 1.0], "range_without_RPBE": [0.3, 0.3, 0.2]}}}, "in_rev-vdW-DF2": {"apart": {"NH3*": "N to 1 W", "F*": "F to 2 W", "HF*": "F to 1 W", "NH2*": "N to 2 W"}, "along_the_path": {"before": {"eV_against_the_top_on_the_structures_mesh": -1.21, "parting_N1–H3_Å": 1.03, "forming_H3–F5_Å": 1.86, "bonded": "N to 1 W; F to 1 W"}, "top": {"eV_against_the_top_on_the_structures_mesh": 0.0, "parting_N1–H3_Å": 1.53, "forming_H3–F5_Å": 1.04, "bonded": "N to 2 W; F to 1 W"}, "after": {"eV_against_the_top_on_the_structures_mesh": -0.37, "parting_N1–H3_Å": 3.77, "forming_H3–F5_Å": 0.98, "bonded": "N to 2 W; F to 1 W"}}, "at_the_top": {"bonds_to_the_slab_Å": {"N1–W(s)": [2.27, 2.3], "F5–W(s)": [2.3]}, "own_bonds_Å": {"N1–H2": 1.02, "N1–H4": 1.04, "H3–F5": 1.04}, "bader_charge_e": -0.63, "bader_charges_e": {"N1": -1.27, "H2": 0.37, "H3": 0.64, "H4": 0.37, "F5": -0.74}, "work_function_eV": {"clean": 5.02, "with_it": 4.62}, "d_band_centre_of_the_bonded_atoms_when_clean_eV": 0.0, "largest_move_of_a_slab_atom_Å": 0.08, "wavenumbers_cm-1": "245i 102 141 198 271 373 530 548 788 1084 1155 1473 2019 3220 3374", "structure_Å": "N1 0.00 0.00 1.88; H2 0.85 0.17 2.43; H3 -0.94 -1.15 2.25; H4 -0.78 0.48 2.37; F5 -1.87 -1.63 2.27; W(s) 0.51 -1.29 0.05; W(s) -0.44 1.28 0.05; W(s) -2.34 -1.34 0.04"}}, "notes_on_the_results": {"doubts": ["The minimum just before the top, with the reactants side by side, lies 0.18 eV below them apart, so the barrier from there is that much higher."]}, "run_times": ["a search for a fragment's poses with the learned potential PET-MAD (68 atoms): 74 s on 16 vCPUs (Intel Xeon).", "a search for a step's saddles with the learned potential PET-MAD (69 atoms): 1,569 s on 16 vCPUs (Intel Xeon).", "rev-vdW-DF2 search for a saddle and its ends in our DFT code, with the learned potential PET-MAD choosing the steps, 2 runs (69 atoms): 1,320 to 3,177 s each on 16 vCPUs (Intel Xeon).", "rev-vdW-DF2 relaxation of a slab in our DFT code (64 atoms): 78 s on 16 vCPUs (Intel Xeon).", "rev-vdW-DF2 single point on a slab in our DFT code, with a search for lower electronic states, 3 runs (64 to 69 atoms): 35 to 1,015 s each on 16 vCPUs (AMD EPYC, Intel Xeon).", "r²SCAN+rVV10 single point on a slab in our DFT code, with a search for lower electronic states, 2 runs (64 to 69 atoms): 172 to 196 s each on 16 vCPUs (AMD EPYC, Intel Xeon).", "optB88-vdW single point on a slab in our DFT code, with a search for lower electronic states, 2 runs (64 to 69 atoms): 47 to 75 s each on 16 vCPUs (AMD EPYC).", "RPBE single point on a slab in our DFT code, with a search for lower electronic states, 2 runs (64 to 69 atoms): 36 to 46 s each on 16 vCPUs (AMD EPYC).", "searches for saddles and their ends with a learned potential, and not DFT (69 atoms): 35 s on one shared H100.", "rev-vdW-DF2 force constants of an adsorbate by finite differences in our DFT code (69 atoms): 843 s on 16 vCPUs (AMD EPYC)."]}